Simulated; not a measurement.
{"formula": "NaP5", "space_group": "Pnma", "property": "lattice thermal conductivity", "of": {"temperature_K": 300}, "method": {"name": "the phonons' Boltzmann equation by relaxation times, with three-phonon and isotope scattering, and wave-like tunnelling between branches, on forces from r²SCAN", "program": "The DFT code and phono3py 4.13, with our own scripts for the force constants", "known_error": "In our tests near 300 K, some in PBEsol, crystals that were too anharmonic for this method or had imaginary modes came out at 0.3 to 4 times the measured value."}, "notes": ["The remaining notes are on the crystal's structure and ground state.", "The measured crystal that matches it was made under high pressure, and may be only metastable at normal pressure.", "The gap in r²SCAN is typically 20 to 30% too narrow, by our tests."], "caution": "Some of these results are doubtful; see the notes after them.", "structure": {"cell": {"a": 10.988, "b": 6.54, "c": 7.042}, "sites": [["Na", "4c", 0.0745, 0.25, 0.0948], ["P", "4c", 0.1898, 0.25, 0.479], ["P", "4c", 0.3136, 0.25, 0.9336], ["P", "4c", 0.36, 0.25, 0.6329], ["P", "8d", 0.0827, 0.513, 0.5919]], "relaxed_in": "r²SCAN", "starting_structure": "a measured one from the Crystallography Open Database"}, "values": {"conductivity_W_per_m_K": null}, "ground_state": {"method": "r²SCAN", "program": "dft", "energy_above_hull_meV_per_atom": 10, "magnetic_order": "none"}, "notes_on_the_results": {"notes": ["The conductivity isn't settled, since the fitted force constants give imaginary phonons, among them one of 13i cm⁻¹ at Γ, moving the atoms mostly along b, with 84% of its kinetic energy on Na and 16% on P, so the crystal may be unstable at 0 K in this method, though the error from the fit or the k-points can be as large in a soft mode.", "With the imaginary modes simply left out, phono3py gives 0.80 W/(m K) at 300 K, as a mean over directions, with principal values from 0.34 to 1.3. That is by relaxation times and tunnelling, and without four-phonon scattering. It may be far off, and counts as no value. In our test in DFT, five real crystals with modes of up to 110i cm⁻¹ came out at 0.3 to 1.9 times their measured conductivities.", "Its harmonic spectrum, by frozen waves, leaves it unsettled whether any mode is imaginary. The lowest came out at 14i cm⁻¹ at Γ."]}, "run_times": {"this_property": ["Drawing of randomly displaced supercells: 2 s on 4 vCPUs (AMD EPYC).", "r²SCAN single point, 62 runs: from 10 s (96 atoms, 3 k-points) to 44 s (120 atoms, 12 k-points) on 16 vCPUs, summing to 18 min.", "r²SCAN DFPT permittivity and Born charges with their ground state (24 atoms, 36 k-points, 168-point k-mesh for the density and further k-points of its own for the field's response): 92 s on 16 vCPUs (AMD EPYC).", "phono3py, harmonic phonons, after a fit of force constants to given forces (24 atoms, 245 q-points): 84 s on 16 vCPUs (AMD EPYC).", "phono3py, phonon Boltzmann transport by relaxation times with three-phonon scattering, after a fit of force constants to given forces (24 atoms, 245 q-points): 2.8 min on 16 vCPUs (AMD EPYC).", "Together these used 6.4 vCPU-hours."]}}